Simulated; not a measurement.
{"formula": "Fe2P5O15", "space_group": "Pc", "property": "band gap and magnetic moments under pressure", "method": {"name": "r²SCAN+U (U = 2.5 eV on Fe), from cells of slightly less and more volume with the shape and atoms relaxed, at 0 K", "program": "dft", "known_error": "In our tests of r²SCAN on nine mostly stiff crystals without moments, the gap's dE/d ln V was on average 1.0 eV from the measured one and its dE/dP 7 meV per GPa, though a soft crystal's error per GPa can be many times that, and those tests say nothing of a magnet's slopes."}, "notes": ["The remaining notes are on the crystal's structure and ground state.", "In our tests on oxides, the gap in r²SCAN with a U missed measured ones by 0.5 eV on average, and was about as often too wide as too narrow.", "r²SCAN+U can choose the wrong magnetic order, or give one to a crystal that really has none."], "caution": "Some of these results are doubtful; see the notes after them.", "structure": {"cell": {"a": 5.257, "b": 8.056, "c": 13.409, "beta": 106.85}, "sites": [["Fe", "2a", 0, 0.2091, 0], ["Fe", "2a", 0.1402, 0.2146, 0.4382], ["P", "2a", 0.0694, 0.4339, 0.2231], ["P", "2a", 0.4262, 0.3196, 0.8608], ["P", "2a", 0.5779, 0.0249, 0.3244], ["P", "2a", 0.563, -0.008, 0.6069], ["P", "2a", 0.7194, 0.3261, 0.5777], ["O", "2a", 0.133, 0.3284, 0.1436], ["O", "2a", 0.2184, 0.2873, 0.9129], ["O", "2a", 0.3062, 0.4363, 0.7615], ["O", "2a", 0.2756, 0.0311, 0.5511], ["O", "2a", 0.4013, 0.1275, 0.3678], ["O", "2a", 0.4585, 0.1536, 0.7963], ["O", "2a", 0.4355, 0.3602, 0.5194], ["O", "2a", 0.5693, 0.0947, 0.213], ["O", "2a", 0.6949, 0.3773, 0.919], ["O", "2a", 0.7256, 0.1587, 0.644], ["O", "2a", 0.7045, 0.1134, 0.0509], ["O", "2a", 0.8119, 0.4537, 0.6702], ["O", "2a", 0.8685, 0.0194, 0.3856], ["O", "2a", 0.9178, 0.3097, 0.5186], ["O", "2a", 1.0065, 0.3567, 0.3153]], "relaxed_in": "r²SCAN+U (U = 2.5 eV on Fe)", "starting_structure": "a calculated one from the Materials Project"}, "values": {"gap_slope_with_pressure_meV_per_GPa": null, "gap_slope_with_log_volume_eV": null, "least_direct_gap_slope_with_log_volume_eV": 0.81, "log_moment_slope_with_log_volume": 0.03, "hydrostatic_bulk_modulus_GPa": 68.3}, "ground_state": {"method": "r²SCAN+U", "program": "dft", "energy_above_hull_meV_per_atom": 28, "band_gap_eV": 0.47, "magnetic_order": "ferrimagnetic", "kind_of_order_is_decided_in_this_method": false}, "notes_on_the_results": {"notes": ["With 2% less and more volume (steps of 0.02 in ln V), and the shape and atoms relaxed, in the same magnetic order, the pressure changes by +1.41 and −1.32 GPa, which is a bulk modulus of 68.3 GPa. Each 1% of volume changes a by 0.21%, b by 0.63% and c by 0.23%, and the angles too.", "The r²SCAN+U gap changes by −12 meV when squeezed and by +21 meV when stretched. Those make no single slope. The squeezed side alone gives a dE/d ln V of 0.62 eV and the stretched side 1.06, and neither counts as a result.", "The least direct gap changes by −14 meV when squeezed and by +18 meV when stretched, so its dE/d ln V is 0.81 eV and its dE/dP is −11.9 meV per GPa.", "The integral of the spin density's size, which is 0.41 μB per atom, changes by −0.06% when squeezed and by +0.07% when stretched, so d ln m/d ln V is 0.03. The net moment doesn't change.", "A slope of under 1 eV in the volume is within the method's error, so even its sign is unsure.", "The remaining notes are on the crystal's structure and ground state.", "The crystal's relaxation moved far from the starting structure.", "The magnetic order is undecided, since the lowest states are too close to rank with confidence."]}, "run_times": {"this_property": ["r²SCAN+U relaxation in a fixed cell, 7 runs (44 atoms, 72 k-points, spin-polarised): from 5.2 min (8 steps) to 15 min (9 steps) on 16 vCPUs, summing to 61 min.", "r²SCAN+U single point with band energies, 3 runs (44 atoms, 72 k-points, bands at 35 k-points, spin-polarised): 71 s to 4.3 min each on 16 vCPUs, summing to 8.7 min.", "Together these used 19 vCPU-hours."]}}